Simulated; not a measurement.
{"formula": "TlUTeO6", "space_group": "Imma", "property": "Bader charges", "method": {"name": "r²SCAN, with Bader's analysis of the density", "program": "our DFT code", "known_error": "In our tests on over 100 crystals, our DFT code's and VASP's mean charges of an element differed by 0.01 e in the median, and by about 0.3 e at most, in perchlorates, where our DFT code's match a calculation with all the electrons."}, "notes": ["Sites are numbered by element in the order of the structure's list, and are given only where an element's atoms differ by 0.05 e or more.", "A Bader charge is not an oxidation state: in a salt it's usually smaller, and in an alloy it also counts how the atoms share the space.", "Our own script averages the atoms' charges, and gives any maximum of the density on a bond between two like atoms of a non-metal or metalloid to those atoms.", "The values leave out spin–orbit coupling.", "The remaining notes are on the crystal's structure and ground state.", "A partly filled 5f shell has several states in r²SCAN, and a calculation can end in one that is up to 0.1 eV per atom above the lowest, with another gap and another ranking of the magnetic orders.", "The ground state's moments on uranium are the spins alone, without the orbital moments that spin–orbit coupling brings. The real moments on uranium, and their order, may be quite different, or they may vanish.", "r²SCAN puts the filled 5f levels of uranium too high and the empty ones too low, so the real gap may be much wider than r²SCAN's, as it was by 1.5 to 2 eV in our tests of three dioxides.", "With spin–orbit coupling a gap in r²SCAN is usually too narrow, so it needn't be nearer the real one than the gap without.", "r²SCAN can choose the wrong magnetic order, or give one to a crystal that really has none."], "structure": {"cell": {"a": 7.381, "b": 7.855, "c": 10.816}, "sites": [["Tl", "4e", 0, 0.25, 0.5631], ["U", "4a", 0, 0, 0], ["Te", "4c", 0.25, 0.25, 0.25], ["O", "4e", 0, 0.25, 0.3092], ["O", "4e", 0, 0.25, 0.9323], ["O", "16j", 0.2071, 0.078, 0.1292]], "relaxed_in": "r²SCAN", "starting_structure": "a calculated one from the Alexandria database"}, "values": {"mean_charges_e": {"Tl": 0.86, "U": 2.89, "Te": 3.5, "O": -1.21}, "charges_of_unlike_sites_e": {"O1": -1.26, "O2": -1.13, "O3": -1.21}, "mean_basin_volumes_Å3": {"Tl": 35.5, "U": 15.5, "Te": 8.4, "O": 15.8}}, "ground_state": {"method": "r²SCAN", "program": "our DFT code", "energy_above_hull_meV_per_atom": 31, "magnetic_order": "antiferromagnetic"}, "run_times": {"this_property": ["Our DFT code, r²SCAN single point with Bader charges (18 atoms, 5×5×5 k-mesh, spin-polarised): 44 s on 16 vCPUs (Intel Xeon)."]}}